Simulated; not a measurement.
{"formula": "LaMg3Pd2", "space_group": "P6/mmm", "property": "magnetic ground state among collinear orders", "method": {"name": "r²SCAN", "program": "dft", "known_error": "On metals with no moment on V to Ni or in an f shell in our tests, it told rightly whether a magnet has a net moment or is an antiferromagnet in 4 of 7, gave moments to 7 of 18 that have no magnetic order, and made weak magnets' moments several times too large. Its competing phases and elements may have used any of our builds. Put on one zero, their energies agreed within 0.13 meV per atom in nine of ten, but about one magnetic run in fifty ended in another state."}, "notes": ["The moments are spins alone, and a site's is that within a sphere whose radius is about 0.4 of its atom's shortest bond.", "The polarisation is averaged over about 0.1 eV."], "caution": "Some of these results are doubtful; see the notes after them.", "values": {"magnetic_order": "ferromagnetic", "kind_of_order_is_decided_in_this_method": true, "net_moment_μB_per_formula_unit": 0.48, "magnetisation_T": 0.044, "site_moments_μB": {"La": 0.11, "Pd": 0.04}, "spin_polarisation_at_fermi_level_percent": 4, "list_of_orders": [{"order": "parallel spins", "energy_meV_per_magnetic_atom": 0}, {"order": "no moments", "energy_meV_per_magnetic_atom": 7.8}]}, "structure": {"cell": {"a": 5.85, "c": 4.309}, "sites": [["La", "1a", 0, 0, 0], ["Mg", "3g", 0.5, 0, 0.5], ["Pd", "2c", "1/3", "2/3", 0]], "relaxed_in": "r²SCAN", "starting_structure": "a calculated one from the Alexandria database"}, "ground_state": {"method": "r²SCAN", "program": "dft", "energy_above_hull_meV_per_atom": 50}, "notes_on_the_results": {"notes": ["By their coarse meshes of k-points, the list's energies can be several meV off.", "Another structure of this formula, one from Alexandria in space group P6/mmm too but with its atoms arranged differently, lies 29 meV per atom below the crystal.", "DFT often gives a metal weak moments that the real one lacks, so this one's may not be real.", "This is the lowest state found from five collinear starts. The list's distances and energies, per La, are from rougher runs with fewer k-points, on the structure relaxed from parallel spins. With the two compared states relaxed and with the full k-points, the best other state lies 7.0 meV per La higher. Most of the moment lies outside the spheres of the atoms that count as magnetic, so these energies aren't couplings between those atoms' spins."]}}